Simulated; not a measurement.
{"formula": "Ca5Mg4Ga", "space_group": "P4/mmm", "property": "orbital make-up of the electronic states", "method": {"name": "r²SCAN, with Löwdin's projections of the states", "program": "our DFT code", "known_error": "In our tests on 61 crystals, our DFT code and VASP agreed within 0.05 eV on a centre and 1 point on a share nine times in ten, but another choice of orbitals often changes a share by 10 to 60% of itself, and typically moves a centre by 0.1 eV, or by 0.3 for an early metal's d and 0.7 for a metal's p."}, "notes": ["Our DFT code projects the states on free atoms' orbitals, made orthogonal by Löwdin's method, and our own script averages over energy, so counts and shares are approximate.", "A shell's centre is the mean energy of the middle 80% of its filled states, over all its element's atoms, and its marks are the means around their 10% and 90% points. Its count includes its share of the bonds, so a formally empty shell has one too.", "Energies are from the Fermi level, and states are counted down to −17 eV. A shell may have gaps between its marks, so its centre is a mean and needn't be a level. Weight in a distant band can pull a mark far out, and the centre too.", "Densities of states are of both spins, and are converged to about 5%, except beside narrow peaks and in dips. Those at the Fermi level are averaged over about 0.1 eV, so beside a steep edge they take in its tail.", "The empty d shell of Ca is projected on for the shares, and not for the counts.", "The d shell of Ca is wide enough to take in part of the neighbours' states, so its weight at the Fermi level can be too high."], "caution": "Some of these results are doubtful; see the notes after them.", "values": {"filled_shells": {"Ga 4s": {"electrons_per_atom": 1.7, "centre_eV": -5.7, "lower_mark_eV": -6.8, "upper_mark_eV": -2.8}, "Ga 4p": {"electrons_per_atom": 3.1, "centre_eV": -1.31, "lower_mark_eV": -3.2, "upper_mark_eV": -0.3}}, "states_at_the_fermi_level_per_eV_per_atom": 0.72, "mean_states_per_eV_per_atom_in_ranges_from_the_fermi_level": {"−1.5 to 0 eV": 0.61, "−0.3 to 0 eV": 0.75, "0 to 0.3 eV": 0.67, "0 to 1.5 eV": 0.59}, "shares_at_the_fermi_level_percent": {"Ca 3d": 51, "Ga 4p": 9, "the rest": 40}, "states_at_the_fermi_level_per_eV_per_atom_of_its_element": {"Ca 3d": 0.73, "Ga 4s": 0.028, "Ga 4p": 0.64}}, "structure": {"cell": {"a": 3.86, "c": 19.939}, "sites": [["Ca", "1a", 0, 0, 0], ["Ca", "2g", 0, 0, 0.207], ["Ca", "2g", 0, 0, 0.4142], ["Mg", "2h", 0.5, 0.5, 0.1036], ["Mg", "2h", 0.5, 0.5, 0.3098], ["Ga", "1d", 0.5, 0.5, 0.5]], "relaxed_in": "r²SCAN", "starting_structure": "a calculated one from the Alexandria database"}, "ground_state": {"method": "r²SCAN", "program": "our DFT code", "energy_above_hull_meV_per_atom": 48, "magnetic_order": "none"}, "notes_on_the_results": {"notes": ["Within 1.5 eV of the Fermi level the density of states, per eV and atom and averaged over about 0.1 eV, is highest (0.79) at −0.30 eV. Within 1.5 eV of the Fermi level it is lowest (0.43) at −1.45 eV.", "The rest of the states lies in shells that aren't named, such as most elements' outer s, or in no orbital, as between the atoms. At the Fermi level it is so large that the named shells are a poor description. Most metals' empty p shells aren't projected on, so their neighbours' counts and shares take in part of that weight."]}, "run_times": {"this_property": ["Our DFT code, r²SCAN single point with density of states, 2 runs (10 atoms, 243 k-points, 1,156-point k-mesh for the density of states): 18 to 19 s each on 16 vCPUs (AMD EPYC).", "Of these, the runs added for the analysis of the shells (methods run: r²SCAN) used 4.8 vCPU-minutes.", "Of these, the runs added for the analysis of the Fermi level (methods run: r²SCAN) used 5.1 vCPU-minutes.", "A calculation may also rest on runs that weren't added for it."]}}